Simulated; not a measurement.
{"formula": "Na4B2O5", "space_group": "C2/c", "property": "infrared spectrum", "method": {"name": "r²SCAN, from the harmonic vibrations at Γ and the Born charges", "program": "dft", "known_error": "In our tests of r²SCAN on 200 measured infrared and Raman lines of 41 crystals, half of the frequencies were within 1.6% and nine in ten within 7%, soft ones worst, but no intensity was compared with a measurement."}, "notes": ["By symmetry, the optical modes are 16Ag + 17Bg, seen in Raman spectra alone; and 15Au + 15Bu, seen in infrared spectra alone.", "Only a few kinds of bond are examined in naming a mode's motion, so it may also stretch others.", "The lines are at their harmonic, transverse frequencies. Stability away from Γ wasn't calculated. Intensities are areas, averaged over directions and for a mole of the formula as it's written. A relative one has the largest as 100, and is null where symmetry forbids the line. Brackets give the direction of the field that is absorbed. Only the main shares of the kinetic energy are given.", "The remaining notes are on the crystal's structure and ground state.", "The gap in r²SCAN is typically 20 to 30% too narrow, by our tests."], "values": {"infrared_active_lines": 30, "strongest_line_cm-1": 1094, "its_intensity_km_per_mol": 1476, "total_intensity_km_per_mol": 5247, "highest_polar_longitudinal_frequency_cm-1": 1447, "lines": [{"frequency_cm-1": 84, "symmetry": "Bg", "relative_intensity": null, "raman_active": true, "kinetic_energy": "O 50%, Na 47%"}, {"frequency_cm-1": 104, "symmetry": "Bg", "relative_intensity": null, "raman_active": true, "kinetic_energy": "O 56%, Na 38%"}, {"frequency_cm-1": 123, "symmetry": "Ag", "relative_intensity": null, "raman_active": true, "kinetic_energy": "Na 61%, O 35%"}, {"frequency_cm-1": 125, "symmetry": "Bu (⊥ b)", "relative_intensity": 0, "raman_active": false, "kinetic_energy": "Na 50%, O 49%"}, {"frequency_cm-1": 137, "symmetry": "Au (∥ b)", "relative_intensity": 0, "raman_active": false, "kinetic_energy": "Na 96%"}, {"frequency_cm-1": 148, "symmetry": "Bu (⊥ b)", "relative_intensity": 8, "raman_active": false, "kinetic_energy": "O 57%, Na 40%"}, {"frequency_cm-1": 155, "symmetry": "Ag", "relative_intensity": null, "raman_active": true, "kinetic_energy": "Na 74%, O 23%"}, {"frequency_cm-1": 156, "symmetry": "Bg", "relative_intensity": null, "raman_active": true, "kinetic_energy": "Na 72%, O 23%"}, {"frequency_cm-1": 160, "symmetry": "Au (∥ b)", "relative_intensity": 0, "raman_active": false, "kinetic_energy": "Na 53%, O 46%"}, {"frequency_cm-1": 164, "symmetry": "Bu (⊥ b)", "relative_intensity": 5, "raman_active": false, "kinetic_energy": "Na 73%, O 24%"}, {"frequency_cm-1": 166, "symmetry": "Ag", "relative_intensity": null, "raman_active": true, "kinetic_energy": "Na 56%, O 36%"}, {"frequency_cm-1": 175, "symmetry": "Bg", "relative_intensity": null, "raman_active": true, "kinetic_energy": "O 60%, Na 33%"}, {"frequency_cm-1": 188, "symmetry": "Bg", "relative_intensity": null, "raman_active": true, "kinetic_energy": "Na 69%, O 25%"}, {"frequency_cm-1": 192, "symmetry": "Ag", "relative_intensity": null, "raman_active": true, "kinetic_energy": "Na 92%"}, {"frequency_cm-1": 194, "symmetry": "Bu (⊥ b)", "relative_intensity": 2, "raman_active": false, "kinetic_energy": "Na 61%, O 36%"}, {"frequency_cm-1": 206, "symmetry": "Bu (⊥ b)", "relative_intensity": 0, "raman_active": false, "kinetic_energy": "O 51%, Na 47%"}, {"frequency_cm-1": 207, "symmetry": "Bg", "relative_intensity": null, "raman_active": true, "kinetic_energy": "Na 62%, O 36%"}, {"frequency_cm-1": 209, "symmetry": "Ag", "relative_intensity": null, "raman_active": true, "kinetic_energy": "O 50%, Na 41%"}, {"frequency_cm-1": 210, "symmetry": "Au (∥ b)", "relative_intensity": 0, "raman_active": false, "kinetic_energy": "Na 74%, O 23%"}, {"frequency_cm-1": 212, "symmetry": "Bu (⊥ b)", "relative_intensity": 1, "raman_active": false, "kinetic_energy": "Na 78%, O 21%"}, {"frequency_cm-1": 217, "symmetry": "Ag", "relative_intensity": null, "raman_active": true, "kinetic_energy": "Na 69%, O 26%"}, {"frequency_cm-1": 222, "symmetry": "Au (∥ b)", "relative_intensity": 0, "raman_active": false, "kinetic_energy": "Na 67%, O 29%"}, {"frequency_cm-1": 225, "symmetry": "Bg", "relative_intensity": null, "raman_active": true, "kinetic_energy": "Na 68%, O 25%"}, {"frequency_cm-1": 229, "symmetry": "Bu (⊥ b)", "relative_intensity": 19, "raman_active": false, "kinetic_energy": "Na 49%, O 44%"}, {"frequency_cm-1": 231, "symmetry": "Au (∥ b)", "relative_intensity": 5, "raman_active": false, "kinetic_energy": "O 60%, Na 32%"}, {"frequency_cm-1": 235, "symmetry": "Ag", "relative_intensity": null, "raman_active": true, "kinetic_energy": "O 54%, Na 44%"}, {"frequency_cm-1": 239, "symmetry": "Bg", "relative_intensity": null, "raman_active": true, "kinetic_energy": "Na 52%, O 40%"}, {"frequency_cm-1": 249, "symmetry": "Bg", "relative_intensity": null, "raman_active": true, "kinetic_energy": "Na 65%, O 31%"}, {"frequency_cm-1": 253, "symmetry": "Au (∥ b)", "relative_intensity": 2, "raman_active": false, "kinetic_energy": "Na 49%, O 44%"}, {"frequency_cm-1": 256, "symmetry": "Bu (⊥ b)", "relative_intensity": 3, "raman_active": false, "kinetic_energy": "O 57%, Na 34%", "motion": "turns B₂O₅ groups"}, {"frequency_cm-1": 256, "symmetry": "Bg", "relative_intensity": null, "raman_active": true, "kinetic_energy": "O 79%"}, {"frequency_cm-1": 263, "symmetry": "Ag", "relative_intensity": null, "raman_active": true, "kinetic_energy": "Na 73%, O 25%"}, {"frequency_cm-1": 267, "symmetry": "Au (∥ b)", "relative_intensity": 0, "raman_active": false, "kinetic_energy": "Na 83%"}, {"frequency_cm-1": 270, "symmetry": "Bu (⊥ b)", "relative_intensity": 14, "raman_active": false, "kinetic_energy": "Na 72%, O 26%"}, {"frequency_cm-1": 271, "symmetry": "Ag", "relative_intensity": null, "raman_active": true, "kinetic_energy": "O 74%, Na 22%", "motion": "bends B₂O₅ groups"}, {"frequency_cm-1": 278, "symmetry": "Bg", "relative_intensity": null, "raman_active": true, "kinetic_energy": "Na 79%, O 19%"}, {"frequency_cm-1": 282, "symmetry": "Au (∥ b)", "relative_intensity": 18, "raman_active": false, "kinetic_energy": "Na 64%, O 32%"}, {"frequency_cm-1": 288, "symmetry": "Ag", "relative_intensity": null, "raman_active": true, "kinetic_energy": "Na 63%, O 33%"}, {"frequency_cm-1": 313, "symmetry": "Au (∥ b)", "relative_intensity": 0, "raman_active": false, "kinetic_energy": "O 68%, Na 30%", "motion": "bends B₂O₅ groups"}, {"frequency_cm-1": 453, "symmetry": "Au (∥ b)", "relative_intensity": 0, "raman_active": false, "kinetic_energy": "O 91%", "motion": "bends B₂O₅ groups"}, {"frequency_cm-1": 455, "symmetry": "Ag", "relative_intensity": null, "raman_active": true, "kinetic_energy": "O 90%", "motion": "bends B₂O₅ groups"}, {"frequency_cm-1": 505, "symmetry": "Bg", "relative_intensity": null, "raman_active": true, "kinetic_energy": "O 84%, B 15%", "motion": "bends B₂O₅ groups"}, {"frequency_cm-1": 517, "symmetry": "Bu (⊥ b)", "relative_intensity": 2, "raman_active": false, "kinetic_energy": "O 86%", "motion": "bends B₂O₅ groups"}, {"frequency_cm-1": 603, "symmetry": "Au (∥ b)", "relative_intensity": 1, "raman_active": false, "kinetic_energy": "O 82%, B 17%", "motion": "bends B₂O₅ groups"}, {"frequency_cm-1": 604, "symmetry": "Ag", "relative_intensity": null, "raman_active": true, "kinetic_energy": "O 83%, B 16%", "motion": "bends B₂O₅ groups"}, {"frequency_cm-1": 610, "symmetry": "Bu (⊥ b)", "relative_intensity": 7, "raman_active": false, "kinetic_energy": "O 83%, B 16%", "motion": "bends B₂O₅ groups"}, {"frequency_cm-1": 627, "symmetry": "Bg", "relative_intensity": null, "raman_active": true, "kinetic_energy": "O 85%", "motion": "bends B₂O₅ groups"}, {"frequency_cm-1": 735, "symmetry": "Bu (⊥ b)", "relative_intensity": 8, "raman_active": false, "kinetic_energy": "B 79%, O 20%", "motion": "bends B₂O₅ groups"}, {"frequency_cm-1": 753, "symmetry": "Bg", "relative_intensity": null, "raman_active": true, "kinetic_energy": "B 76%, O 23%", "motion": "bends B₂O₅ groups"}, {"frequency_cm-1": 758, "symmetry": "Ag", "relative_intensity": null, "raman_active": true, "kinetic_energy": "B 63%, O 36%", "motion": "bends B₂O₅ groups"}, {"frequency_cm-1": 762, "symmetry": "Au (∥ b)", "relative_intensity": 2, "raman_active": false, "kinetic_energy": "B 70%, O 30%", "motion": "bends B₂O₅ groups"}, {"frequency_cm-1": 827, "symmetry": "Au (∥ b)", "relative_intensity": 2, "raman_active": false, "kinetic_energy": "O 80%, B 19%", "motion": "stretches B–O symmetrically"}, {"frequency_cm-1": 834, "symmetry": "Ag", "relative_intensity": null, "raman_active": true, "kinetic_energy": "O 71%, B 29%", "motion": "stretches B–O symmetrically"}, {"frequency_cm-1": 961, "symmetry": "Bu (⊥ b)", "relative_intensity": 2, "raman_active": false, "kinetic_energy": "O 99%", "motion": "stretches B–O"}, {"frequency_cm-1": 965, "symmetry": "Bg", "relative_intensity": null, "raman_active": true, "kinetic_energy": "O 99%", "motion": "stretches B–O"}, {"frequency_cm-1": 1094, "symmetry": "Bu (⊥ b)", "relative_intensity": 100, "raman_active": false, "kinetic_energy": "B 64%, O 36%", "motion": "stretches B–O"}, {"frequency_cm-1": 1097, "symmetry": "Bg", "relative_intensity": null, "raman_active": true, "kinetic_energy": "B 64%, O 36%", "motion": "stretches B–O"}, {"frequency_cm-1": 1232, "symmetry": "Au (∥ b)", "relative_intensity": 21, "raman_active": false, "kinetic_energy": "B 70%, O 30%", "motion": "stretches B–O symmetrically"}, {"frequency_cm-1": 1257, "symmetry": "Ag", "relative_intensity": null, "raman_active": true, "kinetic_energy": "B 67%, O 32%", "motion": "stretches B–O symmetrically"}, {"frequency_cm-1": 1356, "symmetry": "Bg", "relative_intensity": null, "raman_active": true, "kinetic_energy": "B 72%, O 28%", "motion": "stretches B–O antisymmetrically"}, {"frequency_cm-1": 1368, "symmetry": "Bu (⊥ b)", "relative_intensity": 75, "raman_active": false, "kinetic_energy": "B 73%, O 27%", "motion": "stretches B–O antisymmetrically"}, {"frequency_cm-1": 1378, "symmetry": "Ag", "relative_intensity": null, "raman_active": true, "kinetic_energy": "B 75%, O 25%", "motion": "stretches B–O antisymmetrically"}, {"frequency_cm-1": 1387, "symmetry": "Au (∥ b)", "relative_intensity": 55, "raman_active": false, "kinetic_energy": "B 74%, O 25%", "motion": "stretches B–O antisymmetrically"}]}, "structure": {"cell": {"a": 10.605, "b": 7.965, "c": 6.213, "beta": 110.46}, "sites": [["Na", "8f", 0.133, 0.0368, 0.4226], ["Na", "8f", 0.1417, 0.3267, 0.7734], ["B", "8f", 0.0914, 0.3377, 0.1669], ["O", "4e", 0, 0.4279, 0.25], ["O", "8f", 0.0452, 0.197, 0.0397], ["O", "8f", 0.2167, 0.4021, 0.2152]], "relaxed_in": "r²SCAN", "starting_structure": "a measured one from the Crystallography Open Database"}, "ground_state": {"method": "r²SCAN", "program": "dft", "energy_above_hull_meV_per_atom": 0, "magnetic_order": "none"}, "notes_on_the_results": {"notes": ["The Born charges, as means over directions and each element's atoms, are 1.04 for Na, 1.81 for B and −1.56 for O. A line's dipole needn't follow from the mean Born charges, since their principal values run from 0.54 to 2.58 for B and from −2.56 to −0.84 for O."]}, "run_times": {"this_property": ["r²SCAN DFPT Γ-point phonons, permittivity and Born charges with their ground state (22 atoms, 36 k-points, further k-points of its own for the field's response): 34 s on 16 vCPUs (AMD EPYC)."]}}